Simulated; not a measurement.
{"title": "Diffusion of Bi through TiN, by Ti vacancies", "series": ["Bi in conducting nitrides, on a metal's site", "Guests in TiN, on the Ti site"], "method": "Plane-wave PAW DFT in our DFT code, in a neutral periodic cell of the ideal crystal, of fixed size, at 0 K, with no zero-point energy or spin–orbit coupling. The learned potential PET-OMat-S 1.0 proposed starting structures, and gives none of the values. r²SCAN relaxed them with quicker settings: a 2×2×2 k-mesh, a smearing of 0.2 eV, coarser grids, larger cores for a host's late metals, and plane waves that fade out around 390 eV. r²SCAN's energies are single points at those structures, on a 6×6×6 mesh (interpolated from a coarser one) with that cutoff at 510 eV and a search for lower electronic and magnetic states, and are extrapolated from a smearing of 0.1 eV to none. PBEsol, RPBE and optB86b-vdW gave single points on the coarse mesh, with spin only where r²SCAN has moments and with those structures stretched to each one's own lattice, and take r²SCAN's correction for the mesh.", "search": "The potential found 5 forms and tried 38 paths between them. r²SCAN then made 6 relaxations, screened the saddles that could matter by single points, and made 4 climbing-image elastic bands, from bent starts. No saddle's vibrations were calculated. The search allows one vacancy, within 5.4 Å of the guest, and at most one host atom on a wrong site, so it leaves out clusters of vacancies. This is diffusion through the perfect lattice, while in a real film grain boundaries are often much faster.", "definitions": "The migration barrier is the highest saddle of the lowest path found on which the guest can travel without end, over the defect's lowest form. The pair has to travel as a whole, so the vacancy must also get round the guest, or leave it and come back. A binding energy is positive where the two attract. The activation energies are the highest saddle over the lone guest on its site, with and without the cost of making the vacancy, and hold at low temperature while few guests are paired. But where a vacancy costs less than the binding energy, most guests on these sites are paired in equilibrium, so the one with equilibrium vacancies counts from the pair, and equals the migration barrier. Clusters aren't allowed for. A guest that prefers another sort of site has to pay that difference too. A removed host atom goes to a reservoir at either of two limits. Each is where the host meets that pure element (hexagonal close-packed Ti; N₂ gas) or, if that comes first, where the other element's vacancies cost nothing. Each method has its own limits, which are named as in r²SCAN. These are outer bounds, which ignore antisites, the host's other compounds and any that the guest would form. A relaxation volume is by how much the defect would swell a free crystal, and directions are on the conventional cell's three axes.", "known_errors": "Against measurements, the main method's activation energies with equilibrium vacancies, taken at a pure element's chemical potential or midway between the two and not at these records' narrower limits, were 51% off on average (2.25 eV, and at worst 101% too high, for Mo in MoSi₂) for 10 cases in TiC, ZrC, NbC, NiAl, MoSi₂, TiSi₂, CoSi₂ and TiN, and 9 were too high. That misses our mark for the values. The other functionals erred alike. The cell's size and the search's limits explain a part. The rest, which wasn't tested, is probably that real samples are off stoichiometry, and diffuse by clusters of defects or along boundaries. So diffusion in a real film may be many decades faster. The barrier wasn't checked apart from the other terms. In tests, a final mesh 1.6 times as dense moved 9 barriers by 0.01 eV on average (0.4% of their size, and 0.03 eV at most), and 21 vacancies' formation energies by 0.03 eV on average (1.4% of their size, and 0.13 eV at most). Cells of twice the size moved 14 barriers by 0.09 eV on average (3.0% of their size, and 0.39 eV at most), and 12 vacancies' formation energies by 0.07 eV on average (2.3% of their size, and 0.29 eV at most). VASP in our DFT code's place moved 7 barriers by 0.01 eV on average (0.3% of their size, and 0.02 eV at most), and 4 vacancies' formation energies by 0.01 eV on average (0.3% of their size, and 0.02 eV at most). The search can miss a lower path or form. Of 53 routes that a test searched again, twice as hard and with other potentials, 4 ended with a saddle or a resting form over 0.1 eV lower, and 2 with one that much higher, by up to 23% of the barrier. Binding energies are less sure in proportion. The denser mesh moved 7 of them by 0.03 eV on average (9% of their size, and 0.06 eV at most), and the larger cells moved 10 by 0.04 eV (10%, and 0.14 eV at most).", "host": {"name": "TiN", "structure": "rock salt", "space_group": "Fm-3m (225)", "r²SCAN lattice constants, Å": [4.232, 4.232, 4.232], "r²SCAN bulk modulus, GPa": 296, "supercell": "128 sites, at least 11.97 Å from their images", "formation energy, eV per atom": {"r²SCAN": -1.95, "PBEsol": -1.93, "RPBE": -1.52, "optB86b-vdW": -1.94}, "r²SCAN mean Bader charges, e": {"Ti": 1.83, "N": -1.83}, "r²SCAN chemical potentials, in eV from the pure elements'": {"Ti-rich (where N vacancies cost nothing)": {"Ti": -0.89, "N": -3.01}, "N-rich (where Ti vacancies cost nothing)": {"Ti": -3.11, "N": -0.8}}}, "values": {"migration barrier, eV": {"r²SCAN": 3.6, "PBEsol": 3.72, "RPBE": 3.26, "optB86b-vdW": 3.61}, "vacancy's formation energy, eV": {"against pure Ti": {"r²SCAN": 3.11, "PBEsol": 3.63, "RPBE": 2.75, "optB86b-vdW": 3.46}, "Ti-rich (where N vacancies cost nothing)": {"r²SCAN": 2.22, "PBEsol": 2.54, "RPBE": 1.76, "optB86b-vdW": 2.52}, "N-rich (where Ti vacancies cost nothing)": {"r²SCAN": 0.0, "PBEsol": 0.0, "RPBE": 0.0, "optB86b-vdW": 0.0}}, "activation energy with equilibrium vacancies, eV": {"Ti-rich (where N vacancies cost nothing)": {"r²SCAN": 5.32, "PBEsol": 5.76, "RPBE": 4.58, "optB86b-vdW": 5.65}, "N-rich (where Ti vacancies cost nothing)": {"r²SCAN": 3.6, "PBEsol": 3.72, "RPBE": 3.26, "optB86b-vdW": 3.61}}, "binding energy of the lowest pair, eV": {"r²SCAN": 0.49, "PBEsol": 0.5, "RPBE": 0.45, "optB86b-vdW": 0.48}, "activation energy at a fixed concentration of vacancies, eV": {"r²SCAN": 3.11, "PBEsol": 3.23, "RPBE": 2.81, "optB86b-vdW": 3.13}, "r²SCAN binding energy of a pair 5.18 Å apart, partly with the quicker settings, eV": 0.11, "the path's highest hop that moves the guest": {"in which": "the guest moves 2.48 Å", "its top over the lowest pair, eV": {"r²SCAN": 2.28, "PBEsol": 2.3, "RPBE": 2.13, "optB86b-vdW": 2.23}}, "directions": "That barrier is for travel in all three dimensions.", "agreement": "r²SCAN, PBEsol, RPBE and optB86b-vdW put the migration barrier from 3.26 to 3.72 eV, a spread of 13% of r²SCAN's value."}, "rates": {"about": "Each is log₁₀ of a rate in s⁻¹, as ν exp(−E/kT) with that functional's energy. ν is 6.9 THz, the frequency in a sine-shaped well of the limiting hop's r²SCAN height, length and mass. That leaves out the entropy and the number of equivalent hops, which can add two or more decades, and an error of 0.1 eV is 0.75 decades at 400 °C.", "one pair's passages over the highest saddle": {"100 °C": {"r²SCAN": -35.8, "PBEsol": -37.4, "RPBE": -31.3, "optB86b-vdW": -35.9}, "400 °C": {"r²SCAN": -14.1, "PBEsol": -15.0, "RPBE": -11.6, "optB86b-vdW": -14.2}, "800 °C": {"r²SCAN": -4.1, "PBEsol": -4.6, "RPBE": -2.5, "optB86b-vdW": -4.1}}}, "the lowest form, in r²SCAN": {"form": "The guest is on a site of Ti, 0.25 Å from its centre. Empty site: Ti (2.7 Å from the guest).", "guest's nearest atoms' distances, Å": {"N": [2.18, 2.18, 2.28, 2.28, 2.39, 2.39]}, "guest's Bader charge, e": 1.69, "guest's Bader volume, Å³": 14.1, "guest's moment, μB": 0.0, "relaxation volume, Å³": 11.2, "atoms around the guest (x y z from it, Å)": "N 0.01 -0.34 2.15; N 0.01 2.15 -0.34; N 2.26 -0.19 -0.19; N -2.26 -0.20 -0.20; N 0.00 -0.18 -2.38; N 0.00 -2.38 -0.18; Ti -2.18 -0.15 2.02; Ti -2.18 2.02 -0.15; Ti 2.19 -0.16 2.02; Ti 2.19 2.02 -0.16; Ti 0.00 -2.37 2.00; Ti 0.00 2.00 -2.37; Ti -2.15 -2.34 -0.18; Ti -2.15 -0.18 -2.34; Ti 2.15 -2.34 -0.18; Ti 2.15 -0.18 -2.34; Ti 0.00 -2.32 -2.32; N -2.17 1.93 1.93; N 2.18 1.93 1.93"}, "the highest saddle, in r²SCAN": {"on a hop in which": "an atom of Ti moves 2.78 Å", "that atom's nearest atoms' distances, Å": {"N": [1.86, 1.87, 1.99, 2.22]}, "guest's nearest atoms' distances, Å": {"N": [2.19, 2.24, 2.27, 2.3, 2.35, 2.36]}, "guest's Bader charge, e": 1.68, "guest's Bader volume, Å³": 14.0, "guest's moment, μB": 0.0, "relaxation volume, Å³": 17.3, "atoms around the guest (x y z from it, Å)": "N -0.02 2.17 -0.30; N -0.07 -0.06 2.24; N 2.26 -0.12 -0.16; N -2.28 -0.15 -0.19; N -0.01 -0.13 -2.35; N -0.02 -2.35 -0.16; Ti 2.18 2.06 -0.12; Ti 2.21 -0.08 2.04; Ti -2.33 -0.26 1.92; Ti -2.20 2.09 -0.23; Ti -0.01 -2.28 2.04; Ti -0.01 2.05 -2.34; Ti 2.16 -2.29 -0.16; Ti -2.17 -0.13 -2.30; Ti 2.17 -0.11 -2.31; Ti -2.17 -2.31 -0.17; Ti -0.01 -2.28 -2.29; Ti -0.97 1.57 2.95"}, "path": {"about": "Energies here are r²SCAN's with the quicker settings, over form A, which is the lowest with the final ones. These hops can be repeated without end, and each round advances the guest by 1.5 Å along [1 1 0] on average.", "forms": {"A": {"energy, eV": 0.0, "form": "The guest is on a site of Ti, 0.25 Å from its centre. Empty site: Ti (2.7 Å from the guest)."}, "B": {"energy, eV": 0.38, "form": "The guest is on a site of Ti, 0.02 Å from its centre. Empty site: Ti (5.2 Å from the guest)."}}, "hops": [{"from": "A", "to": "B", "in which": "an atom of Ti moves 2.78 Å", "top, eV": 3.62}, {"from": "B", "to": "A", "in which": "an atom of Ti moves 2.78 Å", "top, eV": 3.62}, {"from": "A", "to": "A", "in which": "the guest moves 2.48 Å", "top, eV": 2.32}]}, "run_times": ["r²SCAN relaxation of the perfect supercell, in our DFT code (128 atoms): 56 s on 16 vCPUs (AMD EPYC).", "r²SCAN single points at the full cutoff, on the fine mesh with a search for lower electronic states, and on the coarse mesh, in our DFT code, 2 runs (127 to 128 atoms): 344 to 407 s each on 32 vCPUs (AMD EPYC).", "single points in PBEsol, RPBE, optB86b-vdW, in our DFT code, 2 runs (127 to 128 atoms): 116 to 128 s each on 8 vCPUs (AMD EPYC).", "relaxations of a reference crystal or molecule in each functional, in our DFT code, 8 runs (2 to 6 atoms): 6 to 62 s each on 8 vCPUs (AMD EPYC).", "a search for forms and paths with the learned potential PET-OMat-S 1.0, which only proposes structures (127 atoms): 506 s on 8 vCPUs (AMD EPYC).", "a stretch of the search for the lowest path, which is many r²SCAN relaxations and elastic bands, in our DFT code (127 atoms): 85 s on one H100.", "r²SCAN single points at the full cutoff, on the fine mesh with a search for lower electronic states, and on the coarse mesh, in our DFT code, 5 runs (127 to 128 atoms): 34 to 50 s each on one H100.", "single points in PBEsol, RPBE, optB86b-vdW, in our DFT code, 2 runs (127 to 128 atoms): 15 to 23 s each on one H100.", "a search for single sites' forms with the learned potential PET-OMat-S 1.0, which only proposes structures, 2 runs (127 to 128 atoms): 55 to 436 s each on 4 vCPUs (AMD EPYC, Intel Xeon).", "r²SCAN relaxations of one site, in our DFT code, 2 runs (127 to 128 atoms): 64 to 92 s each on 8 vCPUs (AMD EPYC, AMD EPYC 9755)."]}